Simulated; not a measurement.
{"property": "capture of carriers at a defect's level", "host": "quartz-type GeO₂", "formula": "GeO2", "space_group": "P3_121", "defect": "P on a site of Ge", "symbol": "P_Ge", "level": "(0/-1)", "series": ["Capture at the levels of P_Ge in quartz-type GeO₂", "Capture at the (0/-1) level of P_Ge in quartz-type GeO₂, alone and with a neighbouring defect", "Capture at the (0/-1) level of defects on a site of Ge in quartz-type GeO₂", "Capture at the (0/-1) level of P on a cation's site, in several hosts"], "method": "Every value is calculated by DFT, and not measured, in our plane-wave PAW DFT code. Each is under its method's name: the screened hybrid HSE06; DD-r²SCAN, which is r²SCAN with a share of 1/ε∞ = 0.339 of unscreened exact exchange; the middle-range hybrid HISS; or plain r²SCAN, whose gap is too narrow. The cell has 126 sites, on r²SCAN's lattice, with one mean-value k-point and smooth cutoffs centred on 510 eV (HSE06 and HISS) and 540 eV (DD-r²SCAN and r²SCAN). Each charge's start came from a search of many sites, shapes and spins in r²SCAN and HSE06, on an earlier build. HSE06 relaxed those starts. To find two states that a downhill path joins, one charge's structure is then given the other charge and relaxed. Each method relaxed both states at those spins, and followed each along the line through the minima, with closed shells kept unpolarised. Lower electronic states were searched for at both minima's structures, and not at the other points. The points take a looser SCF tolerance than the default, which moved a test's energy by under 0.2 meV. Where the carrier leaves its orbital on the defect, the difference of the two curves is extended as a straight line. Levels have Kumagai and Oba's correction (Phys. Rev. B 89, 195205), and count from that method's own band edges. The ions beyond the cell are added, as a second vibration that a point charge displaces, to the relaxation energies, Huang–Rhys factors, light, barriers and cross-sections. Cross-sections follow Alkauskas, Yan and Van de Walle (Phys. Rev. B 90, 075202), on each method's anharmonic curves. All take HSE06's electron–phonon coupling with the bands within 26 meV of the edge, uncorrected for the cell's charge, and a point charge's Sommerfeld factor at HSE06's harmonic mean mass. That analysis is by our own code. There is no spin–orbit coupling, dispersion term, vibrational entropy or narrowing of the gap by vibrations.", "lab_check": {"result": "This kind missed most of the marks that were set before it was compared with measurements. Only its levels passed. The figures are HSE06's, mostly for Si, Ge and GaN, and no gate oxide or silicon nitride was checked.", "levels": "Passed in HSE06 and DD-r²SCAN, and missed in the other two. 55 of 57 were found, and missed by 0.13 eV on average (10% of the gap), and by up to 0.67. DD-r²SCAN's missed by 0.13, HISS's by 0.18 and r²SCAN's by 0.28. Differences within a host missed by 0.14 eV, which is 90% of their mean size, though those over 0.2 eV had the right sign in 93% of pairs. The only three in oxides (Ga₂O₃ and ZnO) were all about 0.4 eV too shallow (34 to 71% of their depth). HSE06's gaps of GaN and AlN are 8% too narrow, and the other hybrids' 5 to 16% too wide. Oxides' gaps may be further off.", "relaxation_energies": "Missed. 20 were too large by 0.17 eV on average (53% of the measured mean), as an offset and not a factor, and the other hybrids' were larger still. In GaN about 0.07 eV of that comes from how the measured ones are defined. Changes within a host were good to 28%, and those over 0.1 eV had the right sign in 96% of pairs. Ten phonon energies were 37% too low, largely as they leave out the ions beyond the cell.", "light": "Missed. All 16 energies were too low, by 0.45 eV on average (17%; DD-r²SCAN's missed by 12% and HISS's by 11%) and by up to 1.3 in ZnO, though changes over 0.2 eV within a host all had the right sign. Ten widths in GaN were within 11% on average, but their order was unreliable.", "cross_sections": "Missed badly. 30 of 44 got a value. The 16 that release under three times their relaxation energy were off by a median factor of 10, and by up to 10⁵. The other 14 were off by a median factor of about 6,000, and by up to 10¹⁰ or more, nearly all too low, as were all 7 at attractive centres.", "barriers": "Missed. The cross-sections' own had a value for only 11, which missed by 0.02 eV on average, or as much as their size. Of the 16 classical barriers on the curves, 8 were under 0.1 eV, and the rest were 0.12 to 2.3 eV. So a high barrier or a small cross-section here doesn't show that the real capture is slow."}, "known_error": "A random sample, of 69 levels of 25 defects, was repeated in HSE06 in a cell about twice as large, at one k-point. In gaps over 2 eV the levels moved by 0.3% of the gap on average, the relaxation energies by 1.5% of their mean and the barriers by 5% of theirs. In narrower gaps those were 1.3%, 7% and 27%, the last mostly in a few cases. Cross-sections typically moved under twofold, but at worst by over 10⁵ (in Ge). By the later, fuller set of those repeats, about one in nine distances between the minima, and one in seven Huang–Rhys factors, moved by 10% or more. Searching 26 crossings in all coordinates changed their barriers by about 20% of their mean, and lowered 5 by over 0.1 eV. In a small cell, VASP's HSE06 repeated 172 sums of the two relaxation energies to 0.3% of their mean in the wider gaps, and to 0.5% in the narrower. In one more it ended in another electronic state, and was 55% higher. A barrier that rests on an extended curve is rough. Searching 61 defects again, with three times the random moves, found a lower state at 7 of their 183 stable charges (4%).", "definitions": "Q is the mass-weighted distance along the straight line from the higher charge's minimum (x = 0) to the lower's (x = 1). A charge's relaxation energy is its energy at the other's structure above its own minimum. Its phonon energy is from the cell's curvature along Q about that minimum, and its Huang–Rhys factor counts the phonons in its relaxation. A barrier on the curves is the least classical energy at which the two states meet, with the carrier at its band's edge. Tunnelling or a crossing off the line can make a real activation energy far lower, and a repulsive centre's field adds to it. Marcus's is (released − λ)²/4λ, for the mean relaxation energy λ, where the two are within twofold. A capture is inverted if it releases more than the final charge's relaxation energy. Light's energies are vertical ones, between the level and that band's edge. They're given where they lie in the gap and both charges keep the carrier on the defect, and don't show that it glows. A width is at half height, for a Gaussian. It takes one vibration along the line for all those in the cell, and so is narrower than they would give wherever soft and stiff ones both take part. A cross-section is for direct capture by many phonons alone, into one final structure, and is the coefficient over √(3kT/m), with the density-of-states mass. It leaves out capture through excited or hydrogen-like states, other vibrations, Auger capture and light, so a real one can be far larger. The carrier is taken to be in its band, though many oxides trap holes by themselves. A host's atom between the sites, with an empty site beside it, has sometimes just swung aside by about 1 Å, with its bonds whole. A small v is a vacancy.", "notes_with_values_in_HSE06_unless_they_name_another_method": ["Some of these results are doubtful; see the notes after them."], "band_gap_eV": {"HSE06": 5.58, "DD-r²SCAN": 7.82, "HISS": 6.91, "r²SCAN": 4.22}, "level_above_valence_band_eV": {"HSE06": 4.25, "DD-r²SCAN": 5.65, "HISS": 5.08, "r²SCAN": 3.29}, "distance_between_the_minima_u½Å": {"HSE06": 3.7, "DD-r²SCAN": 3.69, "HISS": 3.73, "r²SCAN": 3.66}, "longest_move_of_an_atom_Å": {"HSE06": 0.31, "DD-r²SCAN": 0.31, "HISS": 0.31, "r²SCAN": 0.3}, "part_of_each_relaxation_energy_from_ions_beyond_the_cell_eV": 0.29, "states": [{"charge": 0, "net_spin_μB": 1, "structure_in_HSE06": "One O lies between the sites, with 1 P at 1.56 Å and 1 Ge at 1.82 Å. One O lies between the sites, with 1 P at 1.48 Å, 1 Ge at 2.18 Å and 6 O at 2.40 to 2.67 Å. One P lies 0.80 Å from a 4-fold site of Ge, with 4 O at 1.48 to 1.56 Å. A 2-fold site of O is empty, 1.57 Å from the O, 3.74 Å from the O and 2.49 Å from the P. A 2-fold site of O is empty, 1.27 Å from the O, 1.26 Å from the O and 1.33 Å from the P. The two empty sites are 2.79 Å apart.", "relaxation_energy_eV": {"HSE06": 1.26, "DD-r²SCAN": 1.37, "HISS": 1.4, "r²SCAN": 1.16}, "phonon_energy_meV": {"HSE06": 24, "DD-r²SCAN": 25, "HISS": 25, "r²SCAN": 23}, "Huang_Rhys_factor": {"HSE06": 44.0, "DD-r²SCAN": 46.0, "HISS": 47.0, "r²SCAN": 41.0}}, {"charge": -1, "net_spin_μB": 0, "structure_in_HSE06": "One O lies between the sites, with 1 P at 1.55 Å and 1 Ge at 1.79 Å. One O lies between the sites, with 1 P at 1.49 Å, 1 Ge at 2.07 Å and 6 O at 2.38 to 2.64 Å. One P lies 0.89 Å from a 4-fold site of Ge, with 4 O at 1.49 to 1.56 Å. A 2-fold site of O is empty, 1.72 Å from the O, 3.84 Å from the O and 2.57 Å from the P. A 2-fold site of O is empty, 1.13 Å from the O, 1.35 Å from the O and 1.29 Å from the P. The two empty sites are 2.79 Å apart.", "relaxation_energy_eV": {"HSE06": 1.25, "DD-r²SCAN": 1.4, "HISS": 1.43, "r²SCAN": 1.11}, "phonon_energy_meV": {"HSE06": 25, "DD-r²SCAN": 27, "HISS": 27, "r²SCAN": 24}, "Huang_Rhys_factor": {"HSE06": 42.0, "DD-r²SCAN": 45.0, "HISS": 46.0, "r²SCAN": 37.0}}], "electron_capture": {"reaction": "P_Ge(0) + e⁻ → P_Ge(-1)", "centre": "neutral", "energy_released_eV": {"HSE06": 1.33, "DD-r²SCAN": 2.18, "HISS": 1.84, "r²SCAN": 0.92}, "barrier_on_the_curves_eV": {"HSE06": 0.0, "HISS": 0.03, "r²SCAN": 0.01}, "Marcus's_barrier_eV": {"HSE06": 0.0, "DD-r²SCAN": 0.11, "HISS": 0.03, "r²SCAN": 0.01}, "emitted_light_eV": {"HSE06": 0.08, "DD-r²SCAN": 0.77, "HISS": 0.41}, "its_width_at_0_K_eV": {"DD-r²SCAN": 0.54}, "absorbed_light_that_frees_the_carrier_eV": {"HSE06": 2.59, "DD-r²SCAN": 3.55, "HISS": 3.23, "r²SCAN": 2.08}, "doubts_on_the_cross_section": "A value over 1.0e-13 cm² passes what s-wave scattering allows at 300 K, so it only shows that the capture is very fast.", "direct_multiphonon_cross_section_at_300_K_cm²": {"HSE06": 1.4e-13, "DD-r²SCAN": 6.4e-15, "HISS": 5.9e-14, "r²SCAN": 9.9e-14}, "its_range_among_the_hybrids_in_decades": 1.3, "in_HSE06": {"coupling_eV_per_u½Å": 0.086, "coupling_taken_at": "P_Ge(-1)", "Sommerfeld_factor_at_300_K": 1.0, "coefficient_at_300_K_cm³_per_s": 2.5e-06, "cross_section_cm²": {"150 K": 2.1e-13, "450 K": 9.9e-14}, "its_activation_energy_near_300_K_eV": -0.02}}, "hole_capture": {"reaction": "P_Ge(-1) + h⁺ → P_Ge(0)", "centre": "attractive", "energy_released_eV": {"HSE06": 4.25, "DD-r²SCAN": 5.65, "HISS": 5.08, "r²SCAN": 3.29}, "barrier_rests_on_an_extended_curve_in": "DD-r²SCAN, HISS and r²SCAN", "barrier_on_the_curves_eV": {"DD-r²SCAN": "over 2.5", "HISS": "over 2.5"}, "Marcus's_barrier_eV": {"HSE06": 1.78, "DD-r²SCAN": "over 2.5", "HISS": 2.38, "r²SCAN": 1.03}, "emitted_light_eV": {"HSE06": 2.99, "DD-r²SCAN": 4.28, "HISS": 3.68, "r²SCAN": 2.13}, "its_width_at_0_K_eV": {"HSE06": 0.52, "DD-r²SCAN": 0.54, "HISS": 0.54, "r²SCAN": 0.5}, "absorbed_light_that_frees_the_carrier_eV": {"HSE06": 5.5, "DD-r²SCAN": 7.05, "HISS": 6.5}, "doubts_on_the_cross_section": "In HSE06 the capture releases over three times its relaxation energy, where one vibration gives far too little, and other routes usually take over. An attractive centre often captures much faster through its hydrogen-like states.", "direct_multiphonon_cross_section_at_300_K_cm²": {"HSE06": "under 1e-24", "DD-r²SCAN": "under 1e-24", "HISS": "under 1e-24", "r²SCAN": 6.8e-23}, "in_HSE06": {"coupling_eV_per_u½Å": 0.014, "coupling_taken_at": "P_Ge(0)", "Sommerfeld_factor_at_300_K": 57.0}}, "agreement_between_methods": {"the_level_lies": {"in the gap's upper half": "HSE06, DD-r²SCAN, HISS and r²SCAN"}, "the_lower_barrier_on_the_curves_is": {"the electron's": "HSE06, DD-r²SCAN, HISS and r²SCAN"}, "the_electron's_capture_is": {"inverted": "HSE06, DD-r²SCAN and HISS", "not inverted": "r²SCAN"}, "the_hole's_capture_is": {"inverted": "HSE06, DD-r²SCAN, HISS and r²SCAN"}, "range_of_λ_among_the_hybrids_as_percent_of_its_mean": 11}, "atoms_in_HSE06": {"orbital_that_takes_the_carrier": "By Löwdin's projections at x = 0.5 and one k-point, which can make like atoms differ, it has 59% on Ge1 (mostly s), 11% on O6 (mostly p), 7% on O5 (mostly p) and 7% on O7 (mostly p), and 5% on the half of the atoms that is furthest from the defect.", "bonds_and_near_distances_that_change_most_Å_from_0_to_-1": ["Ge1–O6 1.772 → 1.909", "Ge1–O5 1.774 → 1.893", "Ge3–O1 2.176 → 2.068", "Ge1–O7 1.766 → 1.872", "O7–Ge5 1.739 → 1.699", "Ge6–O5 1.733 → 1.694"], "columns": "atom | place at x = 0, in Å from the defect's middle | move to x = 1, in Å | moments at x = 0 and 1, in μB | Bader charges likewise", "nearest_atoms": ["O1 | 1.15 0.90 0.87 | 0.07 0.01 0.07 | 0.00 0.00 | -1.55 -1.55", "P1 | -0.17 0.21 0.78 | 0.06 0.03 0.02 | 0.01 0.00 | 3.89 3.90", "O2 | -0.16 -0.45 -0.63 | 0.12 0.05 0.03 | 0.03 0.00 | -1.47 -1.47", "O3 | -1.38 1.17 0.89 | 0.09 0.05 0.02 | 0.01 0.00 | -1.48 -1.48", "O4 | -0.51 -0.90 1.82 | 0.03 0.02 0.01 | 0.00 0.00 | -1.48 -1.49", "Ge1 | -3.24 -0.60 -1.42 | 0.26 -0.14 0.10 | 0.58 0.00 | 1.96 1.44", "Ge2 | 1.43 -0.61 -1.50 | 0.07 0.00 -0.02 | 0.00 0.00 | 2.60 2.60", "O5 | -4.16 0.15 -0.10 | 0.04 0.01 0.00 | 0.08 0.00 | -1.28 -1.30", "O6 | -3.43 0.45 -2.83 | -0.03 -0.10 0.03 | 0.11 0.00 | -1.27 -1.29", "O7 | -4.00 -2.11 -1.94 | -0.10 -0.02 0.06 | 0.08 0.00 | -1.29 -1.31", "Ge5 | -4.90 -2.52 -3.37 | -0.02 0.04 0.05 | 0.01 0.00 | 2.59 2.56", "Ge6 | -5.79 -0.10 0.43 | 0.06 0.02 -0.05 | 0.02 0.00 | 2.59 2.56"]}, "curves_in_HSE06": {"columns": "x | Q in u½Å | the cell's energy in eV above its own minimum, of P_Ge(0) | of P_Ge(-1). Brackets mark a point that the curve leaves out, as one charge's electrons are changing their state there or before it, and a dash one that wasn't obtained.", "points": ["-1.88 | -6.96 | 2.421 | (4.325)", "-1.29 | -4.79 | 1.354 | (3.452)", "-0.81 | -3.01 | 0.579 | (2.560)", "-0.38 | -1.41 | 0.133 | 1.686", "0.00 | 0.00 | 0.000 | 0.959", "0.25 | 0.92 | 0.060 | 0.559", "0.50 | 1.85 | 0.242 | 0.254", "0.75 | 2.77 | 0.546 | 0.065", "1.00 | 3.70 | 0.967 | 0.000", "1.37 | 5.07 | 1.788 | 0.141", "1.77 | 6.53 | 2.882 | 0.592", "2.19 | 8.09 | 4.216 | 1.383", "2.65 | 9.81 | (5.704) | 2.574"]}, "host_crystal": {"primitive_cell_Å": ["4.9873 0.0000 0.0000", "-2.4936 4.3191 0.0000", "0.0000 0.0000 5.6746"], "supercell_matrix": [[0, 1, -2], [2, -1, 0], [-3, -2, 0]], "nearest_image_Å": 12.4, "means_over_directions_in_r²SCAN": {"optical_permittivity": 2.95, "static_permittivity": 5.92, "mean_longitudinal_optical_phonon_meV": 88}, "masses_of_one_band_and_valley_in_HSE06": {"electron": {"density_of_states": 0.41, "harmonic_mean": 0.41}, "hole": {"density_of_states": 10.0, "harmonic_mean": 4.3}}}, "notes_on_the_results": {"notes_with_values_in_HSE06_unless_they_name_another_method": ["P_Ge(0) is never the lowest charge (a negative U), by at least 1.12 eV: +1 and -1 are equal at 5.37 eV from the valence band's edge."]}, "run_times": ["HSE06 relaxation and search for lower electronic states in our DFT code, 3 runs (126 atoms): 21 to 23 s each on one H100.", "HSE06 in our DFT code: both charges' relaxations, the points of both curves, and the searches for lower electronic states (126 atoms): 140 s on one H100.", "HSE06 relaxation of the perfect supercell, and band edges in the primitive cell, in our DFT code (126 atoms): 12 s on one H100.", "HSE06 electron–phonon couplings with the band edges in our DFT code (126 atoms): 115 s on one H100.", "DD-r²SCAN in our DFT code: both charges' relaxations, the points of both curves, and the searches for lower electronic states (126 atoms): 203 s on one H100.", "DD-r²SCAN relaxation of the perfect supercell, and band edges in the primitive cell, in our DFT code (126 atoms): 15 s on one H100.", "HISS in our DFT code: both charges' relaxations, the points of both curves, and the searches for lower electronic states (126 atoms): 210 s on one H100.", "HISS relaxation of the perfect supercell, and band edges in the primitive cell, in our DFT code (126 atoms): 29 s on one H100.", "r²SCAN in our DFT code: both charges' relaxations, the points of both curves, and the searches for lower electronic states (126 atoms): 528 s on 32 vCPUs (AMD EPYC 9755).", "r²SCAN relaxation of the perfect supercell, and band edges in the primitive cell, in our DFT code (126 atoms): 13 s on 32 vCPUs (AMD EPYC)."]}